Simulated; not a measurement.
{"material": "amorphous Ta₅₈Y₃₇Hf₅ oxide", "nominal_atomic_percent": {"Hf": 1.61, "O": 67.79, "Ta": 18.68, "Y": 11.92}, "how_its_cells_were_made": "The learned potential PET-MAD-S 1.6 cooled 6 melts of about 100 atoms (starting temperature 4200 to 4500 K) at 93 to 99 K/ps, with its pressure corrected to DFT's, to 45% of their starting temperature, and then to 300 K in a few ps. VASP, in r²SCAN+rVV10 without spin, then relaxed each glass's atoms and volume at 0 K. Springs kept the hot anions from pairing. So fast a quench leaves more disorder than a real glass has, and the composition may really crystallise or unmix.", "cell": "Number 4 of 6. One cell's values scatter about the glass's.", "atoms_in_the_cell": {"Hf": 2, "O": 67, "Ta": 18, "Y": 12}, "structure": {"method": "A learned potential's quench, last relaxed in r²SCAN+rVV10 by our DFT code.", "cubic_cell_side_angstrom": 10.933, "positions_angstrom": {"Hf": [[0.39, 0.36, 5.98], [10.91, 8.65, 4.18]], "O": [[0.43, 4.76, 9.93], [7.5, 2.62, 0.9], [0.89, 6.75, 7.88], [9.28, 3.11, 9.06], [10.31, 1.75, 4.94], [7.48, 10.28, 6.74], [1.22, 9.3, 5.77], [9.3, 1.34, 0.08], [8.34, 3.17, 3.2], [3.09, 7.28, 5.73], [8.89, 0.66, 2.61], [10.38, 0.11, 7.75], [5.84, 0.28, 4.79], [10.75, 4.48, 7.15], [7.72, 4.82, 6.69], [4.73, 5.17, 9.24], [9.58, 6.88, 9.68], [7.63, 9.33, 3.24], [2.61, 6.36, 9.87], [9.95, 10.17, 4.96], [7.62, 0.68, 8.91], [7.85, 8.19, 0.78], [2.16, 10.66, 2.78], [1.03, 8.63, 10.1], [6.33, 4.56, 4.25], [9.88, 4.11, 1.2], [4.62, 10.24, 7.09], [0.98, 4.64, 3.13], [1.98, 10.22, 8.14], [2.08, 3.42, 0.76], [9.41, 7.45, 4.67], [9.47, 8.41, 7.35], [2.54, 3.98, 5.74], [9.85, 10.0, 9.89], [4.89, 4.88, 6.61], [9.49, 4.85, 4.92], [7.48, 8.9, 9.13], [4.06, 1.9, 8.2], [0.86, 6.52, 0.87], [5.52, 2.68, 2.56], [0.33, 1.99, 2.11], [0.8, 1.68, 9.46], [3.71, 1.42, 0.64], [1.41, 10.92, 0.33], [7.61, 6.33, 2.78], [3.71, 7.81, 1.33], [4.66, 4.98, 0.94], [6.96, 6.56, 8.39], [3.84, 7.96, 7.9], [7.38, 5.37, 10.82], [0.93, 2.18, 6.98], [10.58, 9.13, 2.27], [3.69, 9.52, 4.79], [4.43, 2.1, 5.6], [6.76, 10.84, 0.82], [4.78, 10.87, 2.46], [5.66, 7.58, 10.53], [3.63, 5.75, 3.48], [5.44, 7.88, 3.5], [6.93, 7.41, 5.81], [6.67, 3.11, 8.38], [7.53, 2.18, 5.79], [2.47, 0.69, 5.73], [5.72, 2.18, 10.39], [3.06, 2.02, 3.33], [2.32, 3.76, 8.36], [1.77, 7.91, 3.37]], "Ta": [[7.87, 3.84, 4.97], [0.59, 6.82, 9.72], [9.37, 2.26, 1.76], [3.55, 7.49, 3.92], [0.74, 4.66, 1.34], [4.2, 6.47, 10.9], [2.87, 2.4, 6.83], [6.18, 4.86, 7.91], [4.07, 0.4, 4.26], [0.21, 3.39, 8.63], [7.5, 7.64, 4.04], [5.6, 1.38, 1.23], [0.69, 10.7, 9.47], [7.73, 7.07, 10.21], [2.08, 1.31, 1.79], [7.78, 2.22, 9.87], [3.01, 9.25, 6.74], [8.79, 9.89, 8.12]], "Y": [[3.7, 3.17, 10.08], [9.4, 6.29, 6.72], [1.61, 8.83, 1.35], [6.8, 4.53, 1.89], [5.98, 1.13, 7.09], [8.96, 10.05, 1.06], [8.12, 0.34, 4.59], [4.24, 3.83, 4.18], [2.97, 5.83, 7.54], [6.04, 8.49, 7.47], [5.82, 8.96, 1.59], [0.36, 3.66, 5.04]]}}, "density": {"method": "The volume that VASP's r²SCAN+rVV10 gave after the learned potential's quench.", "known_error": "It was 4% from the measured density (root mean square) in 45 oxide glasses and dense films.", "g_per_cm3": 7.31}, "thermal_conductivity": {"method": "Calculated by the harmonic theory of Allen and Feldman, in r²SCAN+rVV10 without spin, by our plane-wave PAW DFT code. That relaxed the cell's atoms again at its volume, to 0.003 eV/Å, and found its force constants by perturbation theory, at 500 eV and Γ. They were interpolated to 4×4×4 wavevectors, with the long-ranged forces of the Born charges. A mode's diffusivity sums its couplings to the others by the heat flux, and we gave that sum's delta function a Gaussian's standard deviation of 1.1 meV, which is four spacings of the lower half of the modes. The modes have Bose–Einstein statistics, and the structure is frozen at every temperature. Anharmonicity, the long free paths of sound waves, any electrons' heat and a film's interfaces are left out.", "known_error": "It usually reads low, and it failed its check on films. For about 55 bulk oxide glasses at room temperature, it gave a median 0.8 of the measured value, and 0.65 to 1.1 for eight in ten. About a quarter of those were measured as diffusivities, which we multiplied by our own heat capacities. For 19 oxide and nitride films the median was 0.8 too, but that range was 0.5 to 1.6, and it predicted the changes between one laboratory's films no better than assuming none. In–Zn and In–Ga–Zn oxides read 0.45 to 0.75, and no oxide of Hf or Zr could be checked. Other temperatures are nearly unchecked, and the cold values can be much lower still, as Si₃N₄'s was at 100 K.", "at_300_k_w_per_m_k": 0.816, "along_x_y_and_z_at_300_k_w_per_m_k": [0.878, 0.75, 0.819], "by_temperature_w_per_m_k": {"100 K": 0.427, "150 K": 0.578, "200 K": 0.685, "250 K": 0.761, "300 K": 0.816, "400 K": 0.885, "500 K": 0.924, "600 K": 0.948}}, "dielectric_response": {"method": "Perturbation theory in r²SCAN+rVV10 by our DFT code, on a shifted 2×2×2 mesh, with the ions' part from the harmonic modes at Γ. One soft mode can dominate that part in a cell.", "known_error": "These weren't themselves checked against measurements. In 356 oxide cells both constants were a median 2% above those of a method in VASP, whose static constant erred by about 25% against measured oxides. That one was 1.6 to 1.8 times too high for five of nine films with much La or Zr, and only 0.4 to 0.6 of the four highest measured constants, those of Nb₂O₅, SrTa₂O₆, LaLuO₃ and a bismuth borate.", "electronic_dielectric_constant": 4.22, "static_dielectric_constant": 19.8, "mean_born_charges_e": {"Hf": 4.68, "O": -2.42, "Ta": 5.77, "Y": 4.05}}, "run_times": ["r²SCAN+rVV10 relaxation, perturbation theory with a field and Allen–Feldman sums in our DFT code (99 atoms): 501 s on 16 vCPUs (AMD EPYC)."]}